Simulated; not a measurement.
{"formula": "HfTiP2", "space_group": "P-6m2", "property": "Bader charges", "method": {"name": "r²SCAN, with Bader's analysis of the density", "program": "our DFT code", "known_error": "In our tests on over 100 crystals, our DFT code's and VASP's mean charges of an element differed by 0.01 e in the median, and by about 0.3 e at most, in perchlorates, where our DFT code's match a calculation with all the electrons."}, "notes": ["Sites are numbered by element in the order of the structure's list, and are given only where an element's atoms differ by 0.05 e or more.", "A Bader charge is not an oxidation state: in a salt it's usually smaller, and in an alloy it also counts how the atoms share the space.", "Our own script averages the atoms' charges, and gives any maximum of the density on a bond between two like atoms of a non-metal or metalloid to those atoms.", "Electrons between the atoms, as in an electride, count as an atom's unless the density has a maximum there.", "The values leave out spin–orbit coupling."], "structure": {"cell": {"a": 3.589, "c": 12.002}, "sites": [["Hf", "2g", 0, 0, 0.361], ["Ti", "2h", "1/3", "2/3", 0.1284], ["P", "1a", 0, 0, 0], ["P", "1d", "1/3", "2/3", 0.5], ["P", "2i", "2/3", "1/3", 0.237]], "relaxed_in": "r²SCAN", "starting_structure": "a calculated one from the Open Quantum Materials Database"}, "values": {"mean_charges_e": {"Hf": 1.76, "Ti": 1.52, "P": -1.64}, "charges_of_unlike_sites_e": {"P1": -1.41, "P2": -1.63, "P3": -1.76}, "mean_basin_volumes_Å3": {"Hf": 13.0, "Ti": 9.8, "P": 22.1}}, "ground_state": {"method": "r²SCAN", "program": "our DFT code", "energy_above_hull_meV_per_atom": 8, "magnetic_order": "none"}, "run_times": {"this_property": ["Our DFT code, r²SCAN single point with Bader charges (8 atoms, 784 k-points): 46 s on 4 vCPUs (Intel Xeon)."]}}